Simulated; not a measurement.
{"formula": "BeAlF5", "space_group": "C2/c", "property": "refractive index and optical absorption", "method": {"name": "r²SCAN by independent particles, moved to HSE06's gap, without excitons, local fields, phonons or spin–orbit coupling", "program": "dft", "known_error": "In our tests on 54 crystals with direct gaps over 1.2 eV, it missed the refractive index measured below the gap by 3% on average, while Abbe numbers were about a quarter too high, and absorption near the edge was often only half the measured."}, "notes": ["The onsets rest on HSE06's gap, which is too narrow in such halides, and leave out excitons, which lower a real edge and so take back part of that error. In our tests on five, that gap lay from 1.5 eV under the measured edge of absorption to 0.3 above it.", "The remaining notes are on the crystal's structure and ground state.", "The gap of a halide in r²SCAN is typically 25 to 35% too narrow, by our tests."], "structure": {"cell": {"a": 7.047, "b": 7.027, "c": 6.957, "beta": 119.69}, "sites": [["Be", "4e", 0, 0.3775, 0.25], ["Al", "4a", 0, 0, 0], ["F", "4e", 0, 0.931, 0.25], ["F", "8f", -0.0044, 0.2474, 0.0669], ["F", "8f", 0.2058, 0.5038, 0.3508]], "relaxed_in": "r²SCAN", "starting_structure": "a calculated one from the Alexandria database"}, "values": {"refractive_index_at_long_wavelengths": 1.35, "electronic_permittivity": 1.83, "refractive_index_at_589_nm": 1.36, "birefringence_at_long_wavelengths": 0.003, "birefringence_at_589_nm": 0.003, "abbe_number": 160, "onset_of_direct_absorption_at_1_per_μm_eV": 11.25, "onset_above_band_gap_eV": 0.58, "onset_of_direct_absorption_at_10_per_μm_eV": 11.56, "direct_absorption_at_589_nm_per_μm": 0, "efficiency_of_an_ideal_solar_cell_0.5_μm_thick_by_direct_absorption_percent": 0.0}, "ground_state": {"method": "r²SCAN", "program": "dft", "energy_above_hull_meV_per_atom": 5, "magnetic_order": "none"}, "notes_on_the_results": {"notes": ["Every transition is moved up by 1.46 eV, which makes the least direct gap 10.72 eV, as in HSE06. The band gap in HSE06 is 10.67 eV, and without phonons nothing is absorbed between the two.", "The transition across r²SCAN's least direct gap, at Γ, is forbidden or nearly so: its Kane energy 2|p|²/m is under 0.01 eV. The first transition at that point whose mean Kane energy is 1 eV or more lies 0.54 eV higher.", "Direct absorption that is under 1 per μm, but can still matter in a thick piece, begins at the least direct gap of 10.72 eV.", "The polarisations' onsets lie close together: their spread, from where one reaches 1 per μm to where all do, is 0.06 eV."]}, "run_times": {"this_property": ["HSE06 single point with band energies (14 atoms, 32 k-points, bands at 2 k-points): 10 s on 16 vCPUs (Intel Xeon).", "r²SCAN single point with independent-particle optics (14 atoms, 128 k-points, 32-point k-mesh for the optics, 86 bands, k·p interpolation between the k-points): 47 s on 4 vCPUs (Intel Xeon).", "r²SCAN single point with independent-particle optics (14 atoms, 128 k-points, 1 k-point for the optics, 32 empty bands): 12 s on 4 vCPUs (Intel Xeon).", "Together these used 6.6 vCPU-minutes."]}}